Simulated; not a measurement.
{"formula": "YZn4Si2", "space_group": "Cmmm", "property": "orbital make-up of the electronic states", "method": {"name": "r²SCAN, with Löwdin's projections of the states", "program": "our DFT code", "known_error": "In our tests on 61 crystals, our DFT code and VASP agreed within 0.05 eV on a centre and 1 point on a share nine times in ten, but another choice of orbitals often changes a share by 10 to 60% of itself, and typically moves a centre by 0.1 eV, or by 0.3 for an early metal's d and 0.7 for a metal's p."}, "notes": ["Our DFT code projects the states on free atoms' orbitals, made orthogonal by Löwdin's method, and our own script averages over energy, so counts and shares are approximate.", "A shell's centre is the mean energy of the middle 80% of its filled states, over all its element's atoms, and its marks are the means around their 10% and 90% points. Its count includes its share of the bonds, so a formally empty shell has one too.", "In our tests against measurement (in arXiv:1505.05245 and arXiv:2007.11150), r²SCAN put the d states of Zn and Cd 1.6 to 3.2 eV too high.", "Energies are from the Fermi level, and states are counted down to −17 eV. A shell may have gaps between its marks, so its centre is a mean and needn't be a level. Weight in a distant band can pull a mark far out, and the centre too.", "Densities of states are of both spins, and are converged to about 5%, except beside narrow peaks and in dips. Those at the Fermi level are averaged over about 0.1 eV, so beside a steep edge they take in its tail.", "The d shell of Y is wide enough to take in part of the neighbours' states, so its weight in the filled states and at the Fermi level can be too high."], "caution": "Some of these results are doubtful; see the notes after them.", "structure": {"cell": {"a": 3.975, "b": 14.554, "c": 3.971}, "sites": [["Y", "2a", 0, 0, 0], ["Zn", "4i", 0, 0.3111, 0], ["Zn", "4j", 0, 0.1838, 0.5], ["Si", "4j", 0, 0.4193, 0.5]], "relaxed_in": "r²SCAN", "starting_structure": "a calculated one from the Alexandria database"}, "values": {"filled_shells": {"Y 4d": {"electrons_per_atom": 2.5, "centre_eV": -3.25, "lower_mark_eV": -8.7, "upper_mark_eV": -0.6}, "Zn 3d": {"electrons_per_atom": 10.0, "centre_eV": -8.27, "lower_mark_eV": -8.8, "upper_mark_eV": -7.8}, "Si 3p": {"electrons_per_atom": 3.5, "centre_eV": -4.2, "lower_mark_eV": -8.3, "upper_mark_eV": -1.4}}, "states_at_the_fermi_level_per_eV_per_atom": 0.25, "mean_states_per_eV_per_atom_in_ranges_from_the_fermi_level": {"−1.5 to 0 eV": 0.25, "−0.3 to 0 eV": 0.24, "0 to 0.3 eV": 0.26, "0 to 1.5 eV": 0.4}, "shares_at_the_fermi_level_percent": {"Si 3p": 24, "Y 4d": 21, "Zn 3d": 2, "the rest": 54}, "states_at_the_fermi_level_per_eV_per_atom_of_its_element": {"Y 4d": 0.36, "Zn 3d": 0.01, "Si 3p": 0.2}}, "ground_state": {"method": "r²SCAN", "program": "our DFT code", "energy_above_hull_meV_per_atom": 91, "magnetic_order": "none"}, "notes_on_the_results": {"notes": ["Within 1.5 eV of the Fermi level the density of states, per eV and atom and averaged over about 0.1 eV, is highest (0.51) at +1.20 eV. Within 1.5 eV of the Fermi level it is lowest (0.22) at −0.40 eV.", "The rest of the states lies in shells that aren't named, such as most elements' outer s, or in no orbital, as between the atoms. At the Fermi level it is so large that the named shells are a poor description. Most metals' empty p shells aren't projected on, so their neighbours' counts and shares take in part of that weight."]}, "run_times": {"this_property": ["Our DFT code, r²SCAN single point with density of states (7 atoms, 9×9×9 k-mesh, 17×17×17 k-mesh for the density of states): 27 s on 16 vCPUs (AMD EPYC)."]}}